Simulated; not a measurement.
{"formula": "KPuO4", "space_group": "C2/c", "property": "refractive index and optical absorption", "method": {"name": "r²SCAN by independent particles, moved to HSE06's gap, without excitons, local fields, phonons or spin–orbit coupling", "program": "dft", "known_error": "We have no test on magnets, and in our tests on 54 other crystals with direct gaps over 1.2 eV, it missed the refractive index measured below the gap by 3% on average."}, "notes": ["In a magnet one shift for all transitions is crude, and those within an ion's own shell, which colour many such crystals, are missing. With Pu, spin–orbit coupling could lower the edge by anything from almost nothing to about 1.2 eV, and no value from this spectrum is corrected for that. If p, d or f levels of Pu form a band edge, spin–orbit coupling mixes them, which can brighten a weak or forbidden transition, though not one that parity forbids, and can shrink the spread between polarisations. r²SCAN misplaces the f levels of Pu, so the transitions from or to them are unreliable.", "Spin–orbit coupling, which is left out, splits a partly filled f shell, and may change the gap and this spectrum markedly.", "The onsets share the error of HSE06's gap. We have no test on such magnets, and in our tests on four magnetic dioxides of actinides HSE06 missed the measured gap by 0.3 eV on average.", "Coordinates of k are in the reciprocal axes of the conventional cell.", "The remaining notes are on the crystal's structure and ground state.", "A partly filled 5f shell has several states in r²SCAN, and a calculation can end in one that is up to 0.1 eV per atom above the lowest, with another gap and another ranking of the magnetic orders.", "r²SCAN puts the filled 5f levels of plutonium too high and the empty ones too low, so the real gap may be much wider than r²SCAN's, as it was by 1.5 to 2 eV in our tests of three dioxides.", "With spin–orbit coupling a gap in r²SCAN is usually too narrow, so it needn't be nearer the real one than the gap without.", "r²SCAN can choose the wrong magnetic order, or give one to a crystal that really has none."], "caution": "The crystal's structure or ground state is in some doubt; see the notes after the results.", "structure": {"cell": {"a": 12.403, "b": 5.4, "c": 5.97, "beta": 106.13}, "sites": [["K", "4e", 0, 0.2051, 0.25], ["Pu", "4c", 0.25, 0.25, 0], ["O", "8f", 0.112, 0.3844, 0.9301], ["O", "8f", 0.1934, -0.0143, 0.1601]], "relaxed_in": "r²SCAN", "starting_structure": "a calculated one from the Alexandria database"}, "values": {"refractive_index_at_long_wavelengths": 2.07, "electronic_permittivity": 4.29, "refractive_index_at_589_nm": 2.18, "refractive_index_at_589_nm_by_polarisation": {"at 48° from c": 2.02, "at 32° from a": 2.25, "along b": 2.25}, "birefringence_at_long_wavelengths": 0.202, "birefringence_at_589_nm": 0.232, "abbe_number": 12, "onset_of_direct_absorption_at_1_per_μm_eV": 3.33, "onset_above_band_gap_eV": 0.11, "onset_of_direct_absorption_at_10_per_μm_eV": 3.47, "direct_absorption_at_589_nm_per_μm": 0, "efficiency_of_an_ideal_solar_cell_0.5_μm_thick_by_direct_absorption_percent": 2.0}, "ground_state": {"method": "r²SCAN", "program": "dft", "energy_above_hull_meV_per_atom": 30, "magnetic_order": "antiferromagnetic"}, "notes_on_the_results": {"notes": ["Every transition is moved up by 1.41 eV, which makes the least direct gap 3.29 eV, as in HSE06. The band gap in HSE06 is 3.23 eV, and without phonons nothing is absorbed between the two.", "The transition across r²SCAN's least direct gap, at a point near k = (0.11, 0.47, 0.47), is forbidden or nearly so: its Kane energy 2|p|²/m is under 0.01 eV. No transition at that point up to 3.0 eV higher has a mean Kane energy of 1 eV.", "Some polarisation reaches 1 per μm at 3.32 eV, and at 3.53 eV all of them do, a spread of 0.21 eV. The first polarisation lies at 6° from c and the last nearly perpendicular to the bc plane, 77° apart.", "Up to 10 eV, the mean ε₂, smoothed by 0.1 eV, has peaks of 4.7 at 3.9 eV, 3.1 at 4.7 eV and 4.6 at 7.7 eV.", "The remaining notes are on the crystal's structure and ground state.", "The ground state's moments on plutonium are the spins alone, without the orbital moments that spin–orbit coupling brings. The real moments on plutonium, and their order, may be quite different, or they may vanish."]}, "run_times": {"this_property": ["HSE06 single point with band energies, 2 runs (12 atoms, 48 k-points, spin-polarised): 4.2 min (bands at 5 k-points) and 5.6 min (bands at 7 k-points) on 16 vCPUs (Intel Xeon).", "PBEsol+U single point, 2 runs (12 atoms, 15 k-points, spin-polarised): 11 to 17 s each on 4 vCPUs (Intel Xeon).", "PBEsol+U search for the lowest filling of the orbitals (12 atoms, 15 k-points, spin-polarised, light settings): 19 s on 4 vCPUs (Intel Xeon).", "r²SCAN single point with independent-particle optics, 2 runs (12 atoms, 243 k-points, spin-polarised): 1.9 min (1 k-point for the optics, 43 empty bands) and 6.2 min (64 empty bands, k·p interpolation between the k-points) on 16 vCPUs (Intel Xeon).", "Together these used 4.8 vCPU-hours."]}}